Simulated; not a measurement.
{"formula": "Ca8PtZn2", "space_group": "C2/m", "property": "optical response and colour of a metal", "method": {"name": "r²SCAN", "program": "dft", "known_error": "In our tests on 21 metals, its reflectance near 633 nm missed the measured one by 4 percentage points in the median, but by 19 to 28 in copper, TiN and AuAl₂, and in an earlier test by 38 in VN."}, "notes": ["The spectrum is that of independent particles, without local fields or spin–orbit coupling. The free electrons' damping isn't calculated, but taken as 0.1 eV. The transitions between bands are smeared by 0.1 eV, and their lifetimes, which would smooth peaks and dips, are left out.", "A reflectance is a flat surface's at normal incidence, and the colour is that of its mirror reflection in daylight. They and ε are means over polarisations. The film is free-standing and has that mean ε, and the sunlight is AM1.5G. The sphere is far smaller than the wavelength, and a value for a range is a mean over photon energy.", "The lowest plasmon is taken as the first energy at which ε₁ rises through zero with an ε₂ under 2, or under 5 if that zero is sharp. The strongest peak of energy loss can lie far higher. Over 8 eV ε₁ often grazes zero, so the plasmon can be many eV wide, and another zero could have counted. Its energy hasn't been tested against measurement."], "structure": {"cell": {"a": 18.74, "b": 5.299, "c": 7.088, "beta": 106.62}, "sites": [["Ca", "4i", 0.0904, 0, 0.4205], ["Ca", "4i", 0.1563, 0, 0.9643], ["Ca", "4i", 0.2891, 0, 0.687], ["Ca", "4i", 0.4692, 0, 0.1988], ["Pt", "2a", 0, 0, 0], ["Zn", "4i", 0.3132, 0, 0.2752]], "relaxed_in": "r²SCAN", "starting_structure": "a calculated one from the Alexandria database"}, "values": {"unscreened_plasma_energy_of_free_electrons_eV": 2.73, "least_unscreened_plasma_energy_over_polarisations_eV": 2.59, "polarisation_of_plasmon_and_onset": "in the direction in which the crystal conducts best", "lowest_plasmon_eV": 9.93, "interband_onset_eV": null, "reflectance_percent": {"450 nm": 53, "550 nm": 59, "633 nm": 62, "650 nm": 63}, "permittivity_at_633_nm": {"ε1": -7.1, "ε2": 8.8}, "interband_ε2": {"0.5 eV": 65, "0.75 eV": 40, "1 eV": 25, "1.25 eV": 17, "1.5 eV": 15, "2 eV": 8.4, "3 eV": 4.5, "5 eV": 3.2}, "plasmonic_quality_−ε1/ε2_at_633_nm": 0.81, "colour_CIELAB": {"L*": 81, "a*": -1, "b*": 6, "C*": 6}, "sunlight_absorbed_by_an_opaque_piece_percent": 36, "daylight_through_a_10_nm_film_percent": 46, "width_of_hyperbolic_range_eV": 0.0, "absorption_of_a_small_sphere_in_water_um2_per_um3": {"400 to 700 nm": 43, "700 to 1350 nm": 7.3}, "mean_interband_ε2_from_800_to_2500_nm": 29}, "ground_state": {"method": "r²SCAN", "program": "dft", "energy_above_hull_meV_per_atom": 55, "magnetic_order": "none"}, "notes_on_the_results": {"notes": ["The free electrons' plasma energy is 2.73 eV (2.9 along b, 2.7 at 38° from a and 2.6 at 22° from c). The plasmon is given for light polarised in the direction in which the crystal conducts best. That polarisation's ε₁ first rises through zero at 4.18 eV, but with an ε₂ of 2.9 that is too damped to count as a plasmon. With such a loss a zero counts only if its width is under a fifth of its energy, and this one's width is 2.28 eV. The lowest zero that is sharp, or has little loss, is the plasmon at 9.93 eV.", "Up to 8 eV, the mean ε₂ of the transitions between bands has a local peak of 4.3 at 5.7 eV. For light polarised in the direction in which the crystal conducts best, the ε₂ of the transitions between bands is already over 1 at 0.3 eV, the lowest energy that is looked at, so no onset is given. A clear window, in which it stays under 1 just above the plasmon, is looked for only where the plasmon lies under 5 eV.", "At 633 nm, depending on the polarisation, the reflectance runs from 59 to 66%, a contrast of 7 points.", "Between 0.5 and 5 eV, a small sphere of it in water absorbs with its most prominent peak at 3.53 eV, where its cross-section for each volume is 95 μm² per μm³ and ε is −2.3 + 3.2i for the polarisation that absorbs most. The sphere's plasmon needs ε₁ near −3.5 and a small ε₂.", "From 4.14 eV to 4.99 eV, ε₁ is negative for one polarisation and positive for another, and that is the widest of several such stretches. But to count as hyperbolic it has to be larger in size than ε₂ in both, and no such range is 0.05 eV wide. Within that stretch it comes nearest at 4.81 eV, where ε is −0.41 + 2.9i at 41° from c and 0.38 + 2.8i at 24° from a."]}, "run_times": {"this_property": ["r²SCAN single point with independent-particle optics (11 atoms, 200 k-points, 100-point k-mesh for the optics, 199 bands, k·p interpolation between the k-points): 51 s on 16 vCPUs (AMD EPYC)."]}}